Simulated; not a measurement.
{"formula": "Ba3P3I2", "space_group": "Pnma", "property": "Bader charges", "method": {"name": "r²SCAN+rVV10, with Bader's analysis of the density", "program": "our DFT code", "known_error": "In our tests on over 100 crystals, our DFT code's and VASP's mean charges of an element differed by 0.01 e in the median, and by about 0.3 e at most, in perchlorates, where our DFT code's match a calculation with all the electrons."}, "notes": ["Sites are numbered by element in the order of the structure's list, and are given only where an element's atoms differ by 0.05 e or more.", "A Bader charge is not an oxidation state: in a salt it's usually smaller, and in an alloy it also counts how the atoms share the space.", "Our own script averages the atoms' charges, and gives any maximum of the density on a bond between two like atoms of a non-metal or metalloid to those atoms.", "Electrons between the atoms, as in an electride, count as an atom's unless the density has a maximum there.", "The values leave out spin–orbit coupling."], "values": {"mean_charges_e": {"Ba": 1.41, "P": -0.89, "I": -0.78}, "charges_of_unlike_sites_e": {"P1": -0.6, "P2": -1.04, "P3": -1.05}, "mean_basin_volumes_Å3": {"Ba": 28.0, "P": 31.6, "I": 49.5}}, "structure": {"cell": {"a": 17.328, "b": 4.527, "c": 14.151}, "sites": [["Ba", "4c", 0.1275, 0.25, 0.1179], ["Ba", "4c", 0.3414, 0.25, 0.2875], ["Ba", "4c", 0.3553, 0.25, 0.9602], ["P", "4c", 0.2161, 0.25, 0.6262], ["P", "4c", 0.2776, 0.25, 0.4952], ["P", "4c", 0.2897, 0.25, 0.7487], ["I", "4c", 0.0092, 0.25, 0.3645], ["I", "4c", 0.0302, 0.25, 0.8871]], "relaxed_in": "r²SCAN+rVV10", "starting_structure": "a measured one from the Crystallography Open Database"}, "ground_state": {"method": "r²SCAN+rVV10", "program": "our DFT code", "energy_above_hull_meV_per_atom": 0, "magnetic_order": "none"}, "run_times": {"this_property": ["Our DFT code, r²SCAN+rVV10 single point with Bader charges (32 atoms, 108 k-points): 68 s on 16 vCPUs (AMD EPYC)."]}}